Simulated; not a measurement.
{"formula": "Sc2PdIn8", "space_group": "P4/mmm", "property": "plasma frequency and Fermi velocity", "method": {"name": "r²SCAN", "program": "The DFT code and BoltzTraP2 26.3.1", "known_error": "In our tests on 28 metals, its plasma frequencies missed the measured ones by 13% in the median and were mostly too high, most of all in the magnets Fe and FeSn, at 1.7 and 2.6 times the measured."}, "notes": ["BoltzTraP2 interpolated the bands from 1350 irreducible k-points. The sums over the Fermi surface are at 300 K, without spin–orbit coupling. The plasma frequency is Drude's, unscreened. All electrons are taken to have one mean free path λ, which isn't calculated. Correlations that make electrons heavier are left out."], "structure": {"cell": {"a": 4.566, "c": 11.81}, "sites": [["Sc", "2g", 0, 0, 0.314], ["Pd", "1a", 0, 0, 0], ["In", "2e", 0, 0.5, 0.5], ["In", "2h", 0.5, 0.5, 0.3105], ["In", "4i", 0, 0.5, 0.1307]], "relaxed_in": "r²SCAN", "starting_structure": "a calculated one from the Alexandria database"}, "values": {"plasma_frequency_eV": 4.83, "rms_fermi_velocity_1e5_m_per_s": 7.09, "resistivity_times_mean_free_path_1e-16_ohm_m2": 15.9, "lowest_plasma_frequency_eV": 3.43, "highest_plasma_frequency_eV": 5.39, "resistivity_times_mean_free_path_along_best_axis_1e-16_ohm_m2": 13.1, "resistivity_times_mean_free_path_along_worst_axis_1e-16_ohm_m2": 27.7}, "ground_state": {"method": "r²SCAN", "program": "dft", "energy_above_hull_meV_per_atom": 8, "magnetic_order": "none"}, "notes_on_the_results": {"notes": ["The plasma frequency is 5.39 eV in the ab plane and 3.43 along c, with a root mean square of 4.83. On their own k-mesh, these sums have 0.40 states per eV and atom at the Fermi level.", "The resistivity times λ is 13.1 × 10⁻¹⁶ Ω m² in the ab plane and 27.7 along c, with a harmonic mean of 15.9."]}, "run_times": {"this_property": ["r²SCAN single point with band energies (11 atoms, 196 k-points, bands at 40 k-points): 19 s on 4 vCPUs (AMD EPYC).", "r²SCAN single point with band energies, 8 runs (11 atoms, 196 k-points): from 10 s (bands at 216 k-points) to 40 s (bands at 1,350 k-points) on 16 vCPUs (AMD EPYC), summing to 2.6 min.", "BoltzTraP2, band interpolation and Boltzmann transport, 5 runs (11 atoms, 6 bands): from 5 s (216 irreducible k-points) to 14 s (1,350 irreducible k-points) on 4 vCPUs (AMD EPYC), summing to 36 s.", "Together these used 46 vCPU-minutes."]}}